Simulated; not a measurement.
{"material": "amorphous SiO₂/largely crystalline HfO₂ with an oxide layer of In, at 3.6×10¹⁴ cations/cm²", "family": "thinner and thicker dipole layers between amorphous silica and largely crystalline hafnia", "design": {"dopant": "In", "codopant": null, "share": 50, "cations": 4}, "added_cations_1e14_per_cm2": {"In": 3.63}, "method": "Learned potentials made this structure. NEP89 quenched the two films, and PET-MAD relaxed them, and then, with every mass set to 25 u, melted the middle of the stack at 5000 K, held it at 3200 K for 4.5 ps, cooled it to 1400 K in 9 ps and then to 100 K, and relaxed it. r²SCAN at 500 eV (PAW, Γ point, dipole correction) then relaxed it for up to 12 steps, towards 0.12 eV/Å. Atoms tagged 0 stayed where the potentials put them, and those tagged 2 moved as one body. The undoped stacks' and crystalline oxides' values were calculated beforehand in the DFT code, with the same PAW files. A threshold shift is the vacuum step of a blank, which is the same stack with a layer of HfO₂, less this stack's. The blank's layer has as many cations as this one. What HSE06 adds to the blank is taken from a blank with eight. No cell was tested for whether bonds still join the silica to the hafnia.", "check_against_measurements": "At this dose the method failed its check. With La, Al and Y, mean shifts from the blank were 0.165 V off, where predicting no shift gives 0.166, though the three came out in the measured order. From the stack with no layer, which wasn't the check's zero, they were 0.05 V off. The measured values were interpolated or scaled from other doses, and the other elements and quantities are unchecked at this one. No measured shift was compared for In.", "limits": "There is no silicon channel, gate metal or fixed charge, and the layer was put at the interface by hand. The potentials have no explicit long-range electrostatics. PET-MAD's energies favour large dipoles more than r²SCAN's do, so it probably exaggerates differences between layers. The slab's free faces can set its gap. The melt's height is fixed by an assumed volume for each oxide, which the added thickness mostly repeats.", "note": "This is one small glass. Its step scatters from glass to glass by 0.6 to 1.2 V, depending on the layer, so only the mean of many is a prediction. A state's shares are as the DFT code divides it among the atoms, and another division would give other shares.", "zero_of_the_shifts": "The blank only adds HfO₂ to HfO₂, which should shift nothing, yet its vacuum step lies 0.21 ± 0.05 V from that of the stack with no layer, for an unknown cause. So the zero of these shifts is unsure by about that much, and those from the blank were mostly more negative than the measured ones. This layer's mean shift is negative from the blank and positive from the stack with no layer, so the calculation doesn't show which way it moves a threshold.", "threshold_shift_of_all_cells_V": {"mean": -0.152, "standard_error": 0.062, "cells": 127, "mean_from_the_stack_with_no_layer": 0.06}, "r2SCAN": {"vacuum_step_hafnia_less_silica_eV": -1.252, "slab_gap_eV": 3.977, "highest_filled_state_shares": {"Si": 0.0, "O": 0.95, "Hf": 0.05, "In": 0.0}, "lowest_empty_state_shares": {"Si": 0.05, "O": 0.56, "Hf": 0.1, "In": 0.29}, "threshold_shift_V": -0.293, "largest_force_left_eV_per_angstrom": 0.067, "dopants": {"In": {"effective_coordination_number": 5.46, "oxygen_bond_angstrom": 2.157, "share_of_its_oxygens_on_Si": 0.42, "share_of_its_oxygens_on_Hf": 0.68}}, "Si_O_Si_bridges": 44, "oxygens_on_one_Si": 9, "O_O_bonds": 0}, "structure_from_the_learned_potentials": {"cell_angstrom": [10.5, 10.5, 28.0], "elements": "Si O Si Si Si O O O O Si O O Si O O O O O Si O O Si O O Si Si O Si O Si O O O O Si O O Si O Si O O O Si Si O Si Si Si O Si O O O Si O O O O O O O O Si O O O O O Si O O O Hf Hf Hf Hf Hf Hf O Hf O Hf O O O O O Hf Hf O O O O Hf O O O Hf O O O O O Hf O O O O Hf Hf Hf Hf O O O O O O O O Hf O Hf O O O Hf O O O O Hf O O O O Hf O Hf O O Hf O O In O In In O In O O O", "tags": "1111011000111011111000110010011000100100011110010011110001100100001101111212212111112121222112222111121212112122121122111121122111221122222212221111111111", "positions_angstrom": [[9.341, 9.966, 11.019], [9.672, 1.21, 12.952], [6.468, 9.517, 11.282], [2.14, 7.016, 9.633], [8.864, 7.868, 6.558], [9.215, 2.508, 15.235], [1.192, 5.714, 9.899], [5.533, 2.681, 6.895], [7.373, 4.471, 6.255], [2.384, 2.802, 9.111], [1.856, 0.934, 15.155], [9.407, 4.21, 10.45], [4.849, 4.916, 12.194], [10.433, 10.126, 8.786], [3.049, 9.984, 10.161], [8.914, 0.817, 10.129], [9.229, 8.422, 10.367], [3.511, 1.924, 9.888], [7.997, 7.654, 9.617], [9.747, 3.645, 5.606], [7.304, 3.575, 8.699], [9.928, 2.061, 5.986], [5.493, 3.498, 12.695], [0.48, 9.988, 11.426], [4.35, 5.27, 9.015], [6.373, 3.944, 7.405], [2.105, 7.829, 11.056], [0.784, 9.171, 7.774], [3.167, 4.187, 8.896], [2.067, 3.991, 13.07], [0.763, 4.55, 12.231], [6.188, 0.344, 5.876], [8.029, 0.079, 7.722], [1.421, 7.861, 8.459], [0.501, 4.438, 10.648], [2.064, 2.247, 7.647], [4.922, 0.519, 8.229], [5.863, 2.601, 14.017], [10.311, 8.581, 6.637], [8.949, 4.845, 6.388], [3.718, 6.763, 9.094], [4.593, 8.272, 14.692], [7.933, 9.899, 11.909], [8.458, 4.656, 9.242], [4.27, 0.515, 9.74], [1.906, 10.106, 7.09], [2.13, 1.106, 6.514], [8.684, 1.324, 14.223], [5.07, 1.144, 6.729], [5.334, 5.141, 7.746], [2.09, 9.417, 11.371], [5.604, 6.118, 13.143], [5.532, 0.234, 10.741], [7.824, 6.049, 9.811], [7.746, 10.481, 6.116], [3.649, 1.097, 5.93], [9.071, 6.394, 5.883], [5.01, 5.071, 10.566], [7.201, 1.758, 13.691], [9.815, 1.931, 7.615], [0.899, 1.515, 5.515], [2.405, 2.504, 12.591], [9.45, 4.824, 7.945], [9.256, 0.728, 8.554], [8.181, 7.773, 8.043], [7.981, 8.925, 5.676], [3.304, 4.986, 12.654], [4.811, 1.603, 14.778], [8.751, 1.072, 5.399], [5.73, 7.728, 13.664], [6.657, 8.435, 10.08], [1.093, 3.06, 10.006], [1.849, 1.063, 18.818], [7.041, 9.116, 22.172], [7.233, 5.466, 15.183], [8.791, 6.532, 21.073], [5.288, 1.28, 21.071], [3.763, 5.071, 18.431], [5.288, 6.53, 21.074], [6.051, 3.71, 15.225], [7.172, 5.195, 18.45], [1.665, 8.9, 18.791], [8.893, 2.4, 17.385], [8.189, 4.455, 16.704], [1.787, 10.411, 22.542], [0.333, 3.462, 17.266], [0.044, 5.124, 20.594], [1.774, 6.041, 18.92], [0.04, 9.119, 22.173], [1.788, 6.53, 21.078], [0.036, 10.373, 20.589], [5.344, 6.254, 19.001], [3.22, 3.383, 17.373], [3.537, 10.368, 20.587], [0.04, 3.867, 22.175], [7.04, 2.393, 20.783], [1.787, 2.717, 22.598], [8.84, 6.351, 18.941], [8.393, 8.735, 15.989], [3.104, 8.957, 16.685], [8.733, 0.976, 18.965], [8.791, 7.968, 22.6], [0.038, 8.692, 16.704], [5.288, 10.409, 22.543], [6.86, 10.36, 18.378], [0.04, 7.649, 20.783], [0.354, 6.049, 16.792], [6.758, 6.528, 16.814], [8.787, 10.41, 22.547], [3.437, 10.111, 18.504], [8.79, 1.281, 21.072], [3.54, 9.116, 22.171], [10.361, 9.997, 18.405], [1.789, 7.97, 22.601], [5.201, 1.16, 18.878], [5.641, 8.762, 12.433], [7.041, 10.366, 20.587], [3.538, 7.643, 20.785], [5.175, 9.085, 18.612], [10.415, 0.974, 17.097], [3.495, 6.407, 16.99], [5.122, 2.318, 16.976], [0.039, 2.401, 20.78], [1.766, 1.947, 16.929], [5.572, 3.929, 18.106], [7.04, 7.643, 20.784], [8.786, 5.159, 22.544], [1.672, 7.529, 17.286], [7.025, 1.545, 17.065], [8.529, 9.136, 18.05], [5.289, 2.717, 22.597], [3.536, 5.116, 20.591], [10.348, 5.07, 18.512], [3.666, 0.872, 16.906], [7.037, 5.117, 20.589], [3.538, 2.394, 20.784], [5.287, 5.158, 22.547], [3.538, 3.865, 22.174], [8.791, 2.718, 22.6], [1.786, 1.282, 21.069], [1.663, 4.036, 14.636], [5.29, 7.968, 22.598], [7.04, 3.865, 22.172], [1.789, 5.16, 22.554], [7.13, 7.61, 14.495], [3.569, 10.214, 14.909], [8.993, 5.812, 14.51], [5.073, 7.854, 16.861], [1.154, 1.058, 13.211], [6.59, 9.397, 16.528], [10.34, 4.561, 15.32], [8.677, 10.36, 14.987], [8.758, 3.731, 18.923], [2.551, 9.925, 12.851]]}, "structure_after_r2SCAN": {"cell_angstrom": [10.5, 10.5, 28.0], "elements": "Si O Si Si Si O O O O Si O O Si O O O O O Si O O Si O O Si Si O Si O Si O O O O Si O O Si O Si O O O Si Si O Si Si Si O Si O O O Si O O O O O O O O Si O O O O O Si O O O Hf Hf Hf Hf Hf Hf O Hf O Hf O O O O O Hf Hf O O O O Hf O O O Hf O O O O O Hf O O O O Hf Hf Hf Hf O O O O O O O O Hf O Hf O O O Hf O O O O Hf O O O O Hf O Hf O O Hf O O In O In In O In O O O", "tags": "1111011000111011111000110010011000100100011110010011110001100100001101111212212111112121222112222111121212112122121122111121122111221122222212221111111111", "positions_angstrom": [[9.201, 10.095, 11.189], [9.464, 0.689, 12.653], [6.286, 9.39, 11.176], [2.13, 6.974, 9.596], [8.864, 7.868, 6.558], [9.094, 2.172, 14.85], [1.162, 5.685, 9.872], [5.533, 2.681, 6.895], [7.373, 4.471, 6.255], [2.384, 2.802, 9.111], [1.558, 0.627, 14.88], [9.374, 4.181, 10.442], [4.759, 4.699, 12.091], [10.433, 10.126, 8.786], [2.939, 9.925, 9.965], [8.884, 0.85, 10.12], [9.133, 8.52, 10.451], [3.475, 1.896, 9.888], [7.994, 7.698, 9.621], [9.747, 3.645, 5.606], [7.304, 3.575, 8.699], [9.928, 2.061, 5.986], [5.349, 3.225, 12.418], [0.504, 9.95, 11.325], [4.35, 5.27, 9.015], [6.373, 3.944, 7.405], [2.114, 7.748, 11.026], [0.784, 9.171, 7.774], [3.167, 4.187, 8.896], [1.993, 3.78, 12.982], [0.72, 4.473, 12.205], [6.188, 0.344, 5.876], [8.029, 0.079, 7.722], [1.421, 7.861, 8.459], [0.461, 4.415, 10.61], [2.064, 2.247, 7.647], [4.922, 0.519, 8.229], [5.651, 2.315, 13.742], [10.311, 8.581, 6.637], [8.949, 4.845, 6.388], [3.718, 6.763, 9.094], [4.49, 7.966, 14.503], [7.663, 9.863, 11.85], [8.444, 4.674, 9.237], [4.18, 0.467, 9.684], [1.906, 10.106, 7.09], [2.13, 1.106, 6.514], [8.442, 0.984, 13.941], [5.07, 1.144, 6.729], [5.334, 5.141, 7.746], [2.067, 9.344, 11.229], [5.541, 5.832, 13.07], [5.335, 0.131, 10.765], [7.853, 6.077, 9.823], [7.746, 10.481, 6.116], [3.649, 1.097, 5.93], [9.071, 6.394, 5.883], [4.999, 5.026, 10.525], [7.012, 1.527, 13.42], [9.815, 1.931, 7.615], [0.899, 1.515, 5.515], [2.293, 2.334, 12.388], [9.45, 4.824, 7.945], [9.256, 0.728, 8.554], [8.181, 7.773, 8.043], [7.981, 8.925, 5.676], [3.24, 4.776, 12.625], [4.595, 1.315, 14.467], [8.751, 1.072, 5.399], [5.638, 7.491, 13.478], [6.571, 8.414, 9.919], [1.066, 3.053, 9.966], [1.539, 0.872, 18.459], [6.688, 8.951, 21.792], [6.976, 5.16, 14.794], [8.438, 6.367, 20.693], [4.936, 1.116, 20.691], [3.417, 4.852, 18.065], [4.936, 6.365, 20.694], [5.75, 3.452, 14.938], [6.856, 4.986, 18.077], [1.336, 8.683, 18.42], [8.595, 2.18, 17.04], [7.92, 4.203, 16.343], [1.435, 10.246, 22.162], [0.015, 3.252, 16.93], [-0.309, 4.959, 20.214], [1.4, 5.86, 18.517], [-0.313, 8.954, 21.793], [1.436, 6.366, 20.698], [-0.316, 10.208, 20.209], [5.004, 6.106, 18.582], [2.907, 3.148, 17.076], [3.185, 10.203, 20.207], [-0.313, 3.702, 21.795], [6.688, 2.229, 20.403], [1.434, 2.552, 22.218], [8.508, 6.168, 18.551], [8.071, 8.469, 15.782], [2.788, 8.713, 16.336], [8.397, 0.805, 18.607], [8.438, 7.803, 22.22], [-0.338, 8.451, 16.407], [4.936, 10.244, 22.164], [6.531, 10.19, 18.04], [-0.312, 7.484, 20.403], [-0.005, 5.825, 16.318], [6.574, 6.329, 16.45], [8.435, 10.245, 22.168], [3.081, 9.899, 18.15], [8.438, 1.116, 20.693], [3.187, 8.952, 21.791], [10.035, 9.787, 18.086], [1.437, 7.806, 22.222], [4.885, 1.005, 18.519], [5.481, 8.455, 12.223], [6.689, 10.202, 20.207], [3.186, 7.478, 20.406], [4.832, 8.916, 18.308], [10.114, 0.75, 16.788], [3.147, 6.16, 16.615], [4.811, 2.121, 16.655], [-0.314, 2.236, 20.4], [1.441, 1.753, 16.554], [5.239, 3.77, 17.733], [6.688, 7.478, 20.404], [8.434, 4.994, 22.165], [1.335, 7.312, 16.898], [6.724, 1.358, 16.706], [8.189, 8.938, 17.822], [4.937, 2.552, 22.217], [3.183, 4.951, 20.211], [9.995, 4.886, 18.112], [3.367, 0.657, 16.561], [6.684, 4.952, 20.209], [3.186, 2.229, 20.404], [4.935, 4.993, 22.167], [3.185, 3.7, 21.795], [8.438, 2.553, 22.22], [1.434, 1.118, 20.689], [1.506, 3.655, 14.527], [4.937, 7.803, 22.218], [6.687, 3.7, 21.793], [1.437, 4.995, 22.174], [7.1, 7.379, 14.2], [3.398, 9.956, 14.66], [8.592, 5.027, 13.825], [4.806, 7.558, 16.663], [1.034, 0.883, 12.949], [6.268, 9.187, 16.244], [10.082, 4.251, 14.908], [8.383, 10.083, 14.749], [8.431, 3.539, 18.574], [2.619, 9.831, 12.67]]}, "run_times": ["melt and quench of 2 cells with the learned potential PET-MAD, 64 runs (154 atoms): 1,990 to 5,156 s each on 4 vCPUs (AMD EPYC, Intel Xeon).", "r²SCAN relaxation, 127 runs (154 atoms): 94 to 569 s each on 16 vCPUs (AMD EPYC, Intel Xeon).", "HSE06 single point, 4 runs (154 atoms): 332 to 412 s each on 16 vCPUs (AMD EPYC)."]}